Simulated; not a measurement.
{"formula": "Gd2Cl5", "space_group": "P2_1/m", "property": "orbital make-up of the electronic states", "method": {"name": "r²SCAN+rVV10, with Löwdin's projections of the states", "program": "our DFT code", "known_error": "In our tests on 61 crystals, our DFT code and VASP agreed within 0.05 eV on a centre and 1 point on a share nine times in ten, but another choice of orbitals often changes a share by 10 to 60% of itself, and typically moves a centre by 0.1 eV, or by 0.3 for an early metal's d and 0.7 for a metal's p."}, "notes": ["Our DFT code projects the states on free atoms' orbitals, made orthogonal by Löwdin's method, and our own script averages over energy, so counts and shares are approximate.", "A shell's centre is the mean energy of the middle 80% of its filled states, over all its element's atoms, and its marks are the means around their 10% and 90% points. Its count includes its share of the bonds, so a formally empty shell has one too.", "r²SCAN puts Gd's filled 4f states about 3 eV too high, and its empty ones too low.", "Energies are from the valence-band top, and states are counted down to −12 eV, or −17 for Gd 5d and Cl 3p. A shell may have gaps between its marks, so its centre is a mean and needn't be a level. Weight in a distant band can pull a mark far out, and the centre too.", "The shares of the highest filled and the lowest empty state are means over any states that are degenerate with them. Those within 0.3 eV can differ, since a flatter band nearby can outweigh that state.", "The rest of the states lies in shells that aren't named, such as most elements' outer s, or in no orbital, as between the atoms. Most metals' empty p shells aren't projected on, so their neighbours' counts and shares take in part of that weight.", "The d shell of Gd is wide enough to take in part of the neighbours' states, so its weight in the filled states can be too high.", "These states are calculated without spin–orbit coupling, which would split Gd 4f.", "The remaining notes are on the crystal's structure and ground state.", "r²SCAN+rVV10 can choose the wrong magnetic order, or give one to a crystal that really has none."], "caution": "The crystal's structure or ground state is in some doubt; see the notes after the results.", "structure": {"cell": {"a": 7.209, "b": 3.895, "c": 12.314, "beta": 88.71}, "sites": [["Gd", "2e", 0.0744, 0.25, 0.1617], ["Gd", "2e", 0.5749, 0.25, 0.6597], ["Cl", "2e", 0.1459, 0.25, 0.9299], ["Cl", "2e", 0.3116, 0.25, 0.4883], ["Cl", "2e", 0.6677, 0.25, 0.2716], ["Cl", "2e", 0.6539, 0.25, 0.8801], ["Cl", "2e", 0.9554, 0.25, 0.6779]], "relaxed_in": "r²SCAN+rVV10", "starting_structure": "a calculated one, made by putting other elements into a structure from the Materials Project or the Crystallography Open Database and relaxing it with the learned potential PET-OMat"}, "values": {"filled_shells": {"Gd 5d": {"electrons_per_atom": 1.6, "centre_eV": -4.48, "lower_mark_eV": null, "upper_mark_eV": -0.2}, "Gd 4f": {"electrons_per_atom": 7.0, "centre_eV": -6.39, "lower_mark_eV": -6.7, "upper_mark_eV": -6.0}, "Cl 3p": {"electrons_per_atom": 5.4, "centre_eV": -5.07, "lower_mark_eV": -6.4, "upper_mark_eV": -3.9}}, "shares_within_0.3_eV_of_the_valence_band_top_percent": {"Gd 5d": 78, "Cl 3p": 12, "the rest": 9}, "shares_within_0.3_eV_of_the_conduction_band_bottom_percent": {"Gd 4f": 97, "Gd 5d": 1, "Cl 3p": 1, "the rest": 1}, "shares_of_the_highest_filled_state_percent": {"Gd 5d": 81, "Cl 3p": 13, "the rest": 6}, "shares_of_the_lowest_empty_state_percent": {"Gd 4f": 98, "the rest": 1}, "other_spins_edge_below_the_valence_band_top_eV": 3.48, "other_spins_edge_above_the_conduction_band_bottom_eV": 0.52, "top_and_bottom_have_opposite_spins": true}, "ground_state": {"method": "r²SCAN+rVV10", "program": "our DFT code", "energy_above_hull_meV_per_atom": 0, "magnetic_order": "ferromagnetic", "kind_of_order_is_decided_in_this_method": false}, "notes_on_the_results": {"notes": ["Part of Gd 5d lies far down, among the s bands, which pull its lower mark down to −8.4 eV, so that isn't given as a value.", "The remaining notes are on the crystal's structure and ground state.", "The crystal's strongest bonds, judged by their lengths, formed layers before its relaxation, and now form a three-dimensional network.", "The magnetic order is undecided, since the lowest states are too close to rank with confidence.", "At its size, the gap in r²SCAN+rVV10 is typically 20 to 40% too narrow, by our tests, and can be under half the real one."]}, "run_times": {"this_property": ["Our DFT code, r²SCAN+rVV10 single point with density of states (14 atoms, 96 k-points, 560-point k-mesh for the density of states, spin-polarised): 1.9 min on 16 vCPUs (AMD EPYC)."]}}